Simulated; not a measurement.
{"formula": "Bi2O2(SeO3)", "space_group": "Aem2", "property": "piezoelectric response", "method": {"name": "r²SCAN+rVV10, from the Berry phases and stresses of strained cells, the Born charges and the vibrations at Γ, at 0 K, with the response to a field in r²SCAN", "program": "dft", "known_error": "In our tests of r²SCAN on three crystals like wurtzite, d₃₃ was 2 to 20% from the measured one, and a soft crystal's coefficients, or those whose electrons' and atoms' parts largely cancel, can be much further off."}, "notes": ["The coefficients are the independent ones of one domain, in Voigt's notation, with x along a and y in the plane of a and b. e is for a held strain, and d for a free crystal.", "The values leave out spin–orbit coupling.", "The remaining notes are on the crystal's structure and ground state.", "Without spin–orbit coupling, a wide gap in r²SCAN+rVV10 of an oxide of Bi is typically within about 10% of the measured edge of absorption.", "With spin–orbit coupling a gap in r²SCAN+rVV10 is usually too narrow, so it needn't be nearer the real one than the gap without."], "caution": "Some of these results are doubtful; see the notes after them.", "structure": {"cell": {"a": 11.325, "b": 16.244, "c": 5.475}, "sites": [["Bi", "4c", 0.1193, 0.25, 0], ["Bi", "4c", 0.379, 0.25, 0.4682], ["Bi", "8d", 0.1113, 0.0851, 0.4653], ["Se", "8d", 0.3599, 0.0852, 0.9533], ["O", "4a", 0, 0, 0.2499], ["O", "4c", 0.2045, 0.25, 0.3635], ["O", "8d", 0.0109, 0.1625, 0.1958], ["O", "8d", 0.2301, 0.0549, 0.0796], ["O", "8d", 0.3029, 0.1565, 0.7524], ["O", "8d", 0.4221, 0.1452, 0.1732]], "relaxed_in": "r²SCAN+rVV10", "starting_structure": "a measured one from the Crystallography Open Database"}, "values": {"largest_longitudinal_e_C_per_m2": null, "largest_longitudinal_d_pC_per_N": null, "largest_shear_d_pC_per_N": null, "size_of_hydrostatic_d_pC_per_N": null, "largest_longitudinal_g_mV_m_per_N": null, "largest_thickness_coupling_k2_percent": null, "largest_shear_thickness_coupling_k2_percent": null, "largest_clamped_film_e31f_C_per_m2": null, "largest_harvesting_figure_GPa": null, "e_C_per_m2": null, "d_pC_per_N": null}, "ground_state": {"method": "r²SCAN+rVV10", "program": "dft", "energy_above_hull_meV_per_atom": 0, "magnetic_order": "none"}, "notes_on_the_results": {"notes": ["The numbers that follow are only as calculated, and are too unsure to count as results. A small error in the forces would change the coefficients e by more than a quarter, mostly through the vibration at 18 cm⁻¹. That vibration's kinetic energy is 63% Bi and 28% O.", "Piezoelectric stress coefficients, with x along a and y in the plane of a and b: e₁₅ = 0.28, e₂₄ = −0.63, e₃₁ = 0.01, e₃₂ = −0.24 and e₃₃ = 0.72 C/m². Strain coefficients, for a free crystal, as calculated but too unsure to count: d₁₅ = 11.9, d₂₄ = −18.6, d₃₁ = −1.2, d₃₂ = −5.6 and d₃₃ = 8.7 pC/N.", "Elastic constants, with the atoms free and no field: C₁₁ = 71.5, C₁₂ = 31.8, C₁₃ = 31.2, C₂₂ = 89.7, C₂₃ = 35.3, C₃₃ = 110, C₄₄ = 34.2, C₅₅ = 23.6 and C₆₆ = 15.9 GPa.", "The longitudinal e is largest in size along c, at +0.72 C/m². Of that, +0.02 comes from the electrons with the atoms held, and +0.70 from the atoms' shifts, to which the vibration at 78 cm⁻¹ (74% Bi and 21% O, by kinetic energy) gives +0.63.", "A plate's most nearly longitudinal thickness vibration has a coupling k² of up to 1.7%, with the plate's normal along c. Along it, the stiffness against stretching is 110 GPa. A shear thickness vibration's k² is up to 2.6%, with the normal along a.", "A clamped film's transverse coefficient e₃₁,f is too unsure to count as a result, since a small error in the forces would change it by more than a quarter.", "The strain coefficients d are too unsure to count one by one, since together they would change by more than a quarter with C₁₁, C₂₂, … C₆₆ each 1 GPa stiffer and the vibrations stiffer by their likely error. Most of that change comes from the vibrations, the lowest of which is at 18 cm⁻¹. So stiffened, the largest shear coefficient would be 11.8 pC/N. The largest longitudinal d is less sensitive, and is 8.7 pC/N in size, with the field along c. A plate's largest voltage coefficient g is less sensitive, and is 33.9 mV m/N in size, with the field along (x, y, z) = (0.68, 0.00, 0.73). The hydrostatic coefficient, which is the polarisation that an equal pressure on all sides gives, is less sensitive, and is 1.9 pC/N in size. For a field along the polar axis, in whichever sense gives the larger result, the least of the three principal strain coefficients is −5.6 pC/N.", "Those oversensitive figures came out as follows: e₃₁,f 0.89 C/m², e₃₁,f²/ε 0.8 GPa and the largest shear coefficient 18.6 pC/N.", "The lowest vibration at Γ, at 18 cm⁻¹, is too near zero to tell whether the crystal would distort.", "The remaining notes are on the crystal's structure and ground state.", "The ground state's band edges weren't searched for again with spin–orbit coupling, so its gap with that may be too wide."]}, "run_times": {"this_property": ["r²SCAN+rVV10 finite-difference Γ-point phonons with their ground state (32 atoms, 24 k-points): 27 min on 16 vCPUs (AMD EPYC).", "r²SCAN DFPT permittivity and Born charges with their ground state (32 atoms, 24 k-points, 128-point k-mesh for the field's response in a reduced basis): 4.8 min on 16 vCPUs (AMD EPYC).", "r²SCAN+rVV10 single point with Berry-phase polarisation, 7 runs (32 atoms, 75 k-points): 89 s to 2.5 min each on 16 vCPUs (AMD EPYC), summing to 13 min.", "Together these used 12 vCPU-hours."]}}